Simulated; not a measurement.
{"formula": "HfMnIr2", "space_group": "Fm-3m", "property": "magnetic moments under pressure", "method": {"name": "r²SCAN, from cells of slightly less and more volume with the shape and atoms relaxed, at 0 K", "program": "dft", "known_error": "In our tests of r²SCAN on three strongly magnetic metals, the net moment's fall with pressure was within 12% of the measured one in two of them, but three times too small in YFe₂, and in 29 crystals whose d ln m/d ln V was 1 or more, another meta-GGA found no magnetic order in half, and typically differed by a factor of two in the rest."}, "notes": ["The values leave out spin–orbit coupling.", "The remaining notes are on the crystal's structure and ground state.", "r²SCAN can give a metal moments that are too large, or that the real one lacks, and can choose the wrong order."], "values": {"log_moment_slope_with_log_volume": 0.25, "hydrostatic_bulk_modulus_GPa": 217}, "structure": {"cell": {"a": 6.332}, "sites": [["Hf", "4a", 0, 0, 0], ["Mn", "4b", 0.5, 0.5, 0.5], ["Ir", "8c", 0.25, 0.25, 0.25]], "relaxed_in": "r²SCAN", "starting_structure": "a calculated one from the Alexandria database"}, "ground_state": {"method": "r²SCAN", "program": "dft", "energy_above_hull_meV_per_atom": 29, "magnetic_order": "ferromagnetic"}, "notes_on_the_results": {"notes": ["With 2% less and more volume (steps of 0.02 in ln V), and the shape and atoms relaxed, in the same magnetic order, the pressure changes by +4.53 and −4.16 GPa, which is a bulk modulus of 217 GPa.", "The integral of the spin density's size, which is 1.31 μB per atom, changes by −0.52% when squeezed and by +0.50% when stretched, so d ln m/d ln V is 0.25. The net moment changes by −0.011 and +0.007 μB per formula unit.", "The remaining notes are on the crystal's structure and ground state.", "The crystal lies 29 meV per atom above another structure of this formula, one from OQMD in space group P4/mmm."]}, "run_times": {"this_property": ["r²SCAN relaxation in a fixed cell, 3 runs (4 atoms, 15×15×15 k-mesh, spin-polarised, 1 step): 10 to 14 s each on 16 vCPUs (Intel Xeon), summing to 35 s."]}}